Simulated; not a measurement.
{"film": "amorphous In–Zn oxide (In:Zn = 1:2)", "defect": "one F in place of an O", "method": "Plane-wave PAW DFT in our DFT code, at the one k-point (¼, ¼, ¼) and at the film's own fixed lattice. r²SCAN found the structures, with the middle of a smooth cutoff at 330 eV in the searches and then at 540 eV. HSE06, DD-PBE0 and HISS are single points at those structures, at 510 eV. DD-PBE0 has 1/ε∞ = 0.249 of exact exchange, by the film's calculated ε∞, and HISS is a double range-separated hybrid. An even number of electrons was relaxed without spin, and then tested for a lower magnetic state in r²SCAN, but not in the hybrids. \"HSE06, relaxed\" is no single point, but has each structure converged again in HSE06. At each charge DFT relaxed starting structures about the site. Where a first round of those gave a form of the wanted sort, with an even number of electrons, a learned potential proposed more. The lowest form of that sort was taken, which needn't be the lowest in the cell. Where hops were searched, it then settled, step by step, into any lower minimum that it reaches with its charge kept, either over less than 0.2 eV or, if that minimum is no hop away, by a way no higher than its lowest hop. The film wasn't annealed about it. At +1 it's the ion F⁻ at the chosen O's site, or within 2.5 Å of it. At −1, r²SCAN searched for a form that traps two further electrons on metals, of which one lies within 4.2 Å of that site or of the ion. Where there is none, or the level (+1/−1) lies over the conduction edge, it's a shallow donor as far as this search shows, and any such trap is at most metastable. Its starts had the ion at or beside its site, so that form and level are for an ion that has had no time to diffuse away. Parting into a neutral vacancy and a distant ion is often lower, and is estimated apart, where both were calculated. That adds the vacancy's formation energy to that of the added ion that is its cell's lowest in r²SCAN, with no interaction or barrier. Charge 0 wasn't searched, since all three traps of one electron that we tested gave it to the band in a larger cell. A formation energy has the Fermi level at the same method's conduction edge, counts F from ½F₂ and O from ½O₂ at rest, and has Kumagai and Oba's correction for a charge's images. A level (q/q′) is the Fermi level at which those charges' lowest forms tie. Unless they say otherwise, levels are counted from the same method's conduction edge in the perfect cell, with its atoms at rest, so a positive one is in the band. The valence edge is that cell's highest filled level, and a level under it means that the holes would rather be in the band. Two charges' forms may lie at different places, and what is calculated from both then includes the energy of that move. A site that has no such form, as one that traps nothing, has no value. Two sites that lead to one form count once. Each quantity is over the sites that have it in all the methods shown, if there are at least four, and a method that lacks over a fifth of its sites isn't shown. Any groups are by the metals about the defect's anion, or for a level or a filling about the O that was taken out.", "film's_making": "The film is modelled by 7 cubic, periodic and stoichiometric cells of 156 atoms, with no surface and no hydrogen of their own. A learned potential cooled each from a melt, at 10 K/ps from 1,900 to 700 K, at no pressure. 1 more of this film's cells was dropped for beginning to crystallise. r²SCAN relaxed the cells to zero pressure, though a cube keeps a shear stress of about 1 GPa, and aged them: it put a vacancy (neutral, and +2) or a proton at each O, or a hydride beside each metal atom, relaxed, undid that and relaxed again, and kept any form that was over 0.04 eV lower with no O–O or metal–metal bond. A wider search can still find lower ones. A sputtered or ALD film isn't made so, and its structure may differ.", "known_errors": {"levels": "At 30 sites of ten such defects in three compositions, r²SCAN's search was repeated with up to twice the starts and other random shakes. Of their 55 forms, 51 kept their energy within 0.05 eV. The other four differed by 0.3 to 0.5 eV (20 to 35% of r²SCAN's mean gap), two each way, so a search can miss a lower form. The two that fell were among the five traps beside F or Cl, so the level (+1/−1) may well be too high, there by 0.15 eV. In cells four times as large, relaxed again in r²SCAN at the lower cutoff and with no new search, 55 formation energies moved by 0.13 eV, and 39 levels by 0.12 (root mean squares; both about 9% of that gap). Those of charged added O, of two holes and of two trapped electrons moved by up to 0.5. At the same structures, 16 r²SCAN levels differed in VASP by 0.04 eV, and 47 formation energies by 0.08 (root mean squares; 3 and 6% of that gap). From each method's conduction edge, 27 two-electron levels of added O, and of N, F or Cl in an O's place, lay on average 0.60 eV higher in r²SCAN than in the RPA with G₀W₀'s edge, and 0.42 higher in HSE06 (20 and 14% of G₀W₀'s gap). DD-PBE0's and HISS's differed from the RPA's by 2 and 4% of it (root mean squares)."}, "lab_check": {"levels": "No energy or level of this defect in an amorphous film was compared with a measurement, so those and their trends with composition are unchecked. In crystals, the enthalpies of making ZnF₂ and GaF₃ from their metals' oxides and F₂, with O₂ given off, were compared with measured ones, at 298 K and with r²SCAN's harmonic modes. HSE06's were 2.5% off (0.05 eV for each F; a root mean square), within our bar of 0.2 eV, r²SCAN's and DD-PBE0's 3%, and HISS's 6%. In crystalline In₂O₃ and ZnO, r²SCAN's search found no form that traps further electrons. That agrees with measured films of In₂O₃ and (Mg,Zn)O, in which F is a shallow donor, though most of their F gives no carrier. HSE06's gap of amorphous InGaZnO₄ is 21% under measured ones, and DD-PBE0's and HISS's are 8 to 9% over."}, "density_g/cm³": 6.17, "sites": "14 in 7 cells, each an O that was chosen at random, apart from its cell's others", "of_which_are_in_a_lower_form_of_their_cell,_to_which_the_defect_led,_and_needn't_be_typical": 1, "of_which_had_their_hops_searched,_and_so_could_settle_lower": 12, "mean_gap_eV": {"r²SCAN": 0.94, "HSE06": 2.04, "DD-PBE0": 2.72, "HISS": 2.93, "HSE06, relaxed": 2.1}, "sites_with_a_form_from_r²SCAN's_search,_by_charge": {"+1": 14, "−1": 11}, "sites_with_no_trap_for_further_electrons_at_the_defect_in_r²SCAN,_which_alone_searched_them": 3, "sites_with_both_even_charges,_by_the_stablest_at_the_conduction_edge": {"r²SCAN": {"+1": 11}, "HSE06": {"+1": 11}, "HSE06, relaxed": {"+1": 11}}, "the formation energy at charge +1, in eV": {"sites": 14, "mean": {"r²SCAN": -1.57, "HSE06": -1.4, "DD-PBE0": -1.1, "HISS": -1.11, "HSE06, relaxed": -1.37}, "least": {"r²SCAN": -2.07, "HSE06": -1.93, "DD-PBE0": -1.64, "HISS": -1.68, "HSE06, relaxed": -1.91}, "most": {"HSE06": -0.7}, "HSE06's_mean_by_the_metals": {"In2Zn": "-1.23 at 4 sites", "InZn2": "-1.60 at 5 sites"}, "note": "At 3 of the 14 sites r²SCAN found no trap for further electrons at the defect."}, "the Fermi level at which the ion at charge +1 would take two electrons and part into a neutral vacancy and a distant ion, from the conduction edge, in eV": {"sites": 11, "mean": {"r²SCAN": 0.84, "HSE06": 0.69, "HSE06, relaxed": 0.66}, "standard_deviation": {"r²SCAN": 0.24, "HSE06": 0.24, "DD-PBE0": 0.24, "HISS": 0.25, "HSE06, relaxed": 0.24}, "least": {"r²SCAN": 0.54, "DD-PBE0": 0.08, "HISS": 0.14}, "most": {"r²SCAN": 1.41, "HSE06": 1.24, "DD-PBE0": 0.94, "HISS": 1.01, "HSE06, relaxed": 1.2}, "note": "Those that have it needn't be typical. At 4 of the 11 the vacancy is shallow in r²SCAN."}, "the energy of filling the same site's vacancy from ½F₂, from charge 0 to +1, with electrons at the conduction edge, in eV": {"sites": 11, "mean": {"r²SCAN": -4.79, "HSE06": -4.41, "DD-PBE0": -4.13, "HISS": -4.56, "HSE06, relaxed": -4.38}, "standard_deviation": {"r²SCAN": 0.45, "HSE06": 0.46, "DD-PBE0": 0.46, "HISS": 0.5, "HSE06, relaxed": 0.46}, "least": {"r²SCAN": -5.81, "HSE06": -5.43, "DD-PBE0": -5.15, "HISS": -5.7, "HSE06, relaxed": -5.37}, "most": {"r²SCAN": -4.14, "HSE06": -3.69, "DD-PBE0": -3.4, "HISS": -3.73, "HSE06, relaxed": -3.65}, "note": "Those that have it needn't be typical."}, "the energy of filling the same site's vacancy from ½F₂, from charge +2 to +1, with electrons at the conduction edge, in eV": {"sites": 12, "mean": {"r²SCAN": -4.27, "HSE06": -4.25, "DD-PBE0": -4.57, "HISS": -4.99, "HSE06, relaxed": -4.28}, "standard_deviation": {"r²SCAN": 0.74, "HSE06": 0.74, "DD-PBE0": 0.75, "HISS": 0.79, "HSE06, relaxed": 0.74}, "least": {"r²SCAN": -6.18, "HSE06": -6.15, "DD-PBE0": -6.48, "HISS": -6.98, "HSE06, relaxed": -6.14}}, "the level (+1/−1) from the conduction edge, in eV": {"sites": 11, "mean": {"r²SCAN": 1.16, "HSE06": 0.99, "DD-PBE0": 0.69, "HISS": 0.74, "HSE06, relaxed": 0.96}, "least": {"DD-PBE0": -0.09, "HISS": -0.1}, "most": {"r²SCAN": 1.81, "HSE06": 1.71, "DD-PBE0": 1.42, "HISS": 1.51, "HSE06, relaxed": 1.68}, "note": "It leaves out the 3 at which r²SCAN found no trap. At 10 of the 11 the trap is shallow in r²SCAN, and a larger cell may not hold it."}, "the formation energy at charge −1, in eV": {"sites": 11, "mean": {"r²SCAN": 0.76, "HSE06": 0.59, "DD-PBE0": 0.29, "HSE06, relaxed": 0.55}, "standard_deviation": {"r²SCAN": 0.59, "HSE06": 0.63, "DD-PBE0": 0.63, "HISS": 0.71, "HSE06, relaxed": 0.63}, "least": {"r²SCAN": -0.03, "HSE06": -0.29, "DD-PBE0": -0.58, "HISS": -0.57}, "most": {"r²SCAN": 1.61, "HSE06": 1.55, "DD-PBE0": 1.26, "HISS": 1.39, "HSE06, relaxed": 1.52}, "HSE06's_mean_by_the_metals": {"In2Zn": "0.97 at 3 sites", "Zn3": "0.63 at 3 sites"}, "note": "Those that have it needn't be typical. At 3 of the 14 sites r²SCAN found no trap for further electrons at the defect. At 10 of the 11 the trap is shallow in r²SCAN, and a larger cell may not hold it."}}